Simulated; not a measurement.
{"film": "amorphous In–Zn oxide (In:Zn = 1:3)", "defect": "one H in an oxygen vacancy", "method": "Plane-wave PAW DFT in VASP 6.6.1, with the potentials In_d, Ga_d_GW, Zn, O and H, at 450 eV, in a periodic amorphous cell of about 72 metal atoms, made self-consistent at the one k-point (¼, ¼, ¼). Each run begins with a rough one in PBEsol, which in a charged cell gives a BRMIX warning, as it starts from neutral atoms. Every run is a single point at a structure that r²SCAN relaxed in our DFT code, in a cell that a learned potential had quenched. A defect's structure is a minimum from a search about one site. It needn't be the lowest there, nor its charge the stable one. The cell has one defect for about 100 O, and a uniform background cancels any charge. Its O are matched to the perfect film's by the least movement, which also names any vacant site, and a distance from the defect is from the nearest of that site and its H. r²SCAN and LAK are meta-GGAs, and HSE06 is a screened hybrid. A quadrupole coupling, as NMR sees it, is C_Q = eQV_zz/h, where V_zz is the largest principal value in size of the electric field gradient at the nucleus, with the atoms at rest and no spin. η is that tensor's asymmetry, from 0 to 1, and near 1 the sign of C_Q means little. Q is 2.85783 for ²H, −25.58 for ¹⁷O, 772 for ¹¹⁵In, 107 for ⁷¹Ga and 122 for ⁶⁷Zn, in mb (Pyykkö, Mol. Phys. 116, 1328, 2018), the last good to 8%. The cores are frozen, so their polarisation is left out. The atoms described are any H, any hydroxyl's O, the nearest metal to any H on metal and, where electrons are trapped, the nearby metal or pair of metals whose spheres gain most s electrons in r²SCAN. Beside an H, those must also match the metals that hold the electrons in our DFT code. If that leaves no O or no metal, the most changed one is added, which is that within 4 Å whose 1s level the defect moves most, up or down. In, Ga and Zn count as bonded to O within 2.65, 2.35 and 2.5 Å, and to H within 2.45, 2.2 and 2.25, and H to O within 1.3.", "film's_making": "The film is modelled by 7 cubic, periodic and stoichiometric cells of 153 atoms, with no surface and no hydrogen of their own. A learned potential cooled each from a melt, at 30 K/ps from 1,900 to 700 K, at no pressure. Most compositions were cooled more slowly, but those like this one then tend to crystallise. 3 more of this film's cells were dropped for beginning to crystallise. r²SCAN relaxed the cells to zero pressure, though a cube keeps a shear stress of about 1 GPa, and aged them: it put a vacancy (neutral, and +2) or a proton at each O, or a hydride beside each metal atom, relaxed, undid that and relaxed again, and kept any form that was over 0.04 eV lower with no O–O or metal–metal bond. A wider search can still find lower ones. A sputtered or ALD film isn't made so, and its structure may differ.", "known_errors": "Against PySCF's r²SCAN with all electrons in 11 small molecules, the gradients at In, Ga and Zn were on average 10 to 12% too small with the usual potentials, and 2 to 4% with semicore ones, which free the next s and p shells. With either they were about 4% too small at O, and 3% too large at H. In four cells of amorphous InGaZnO₄, semicore potentials raised In's by 10%, Ga's by 9% and Zn's by 4%. No value here is corrected for that. In five defects' cells with the usual potentials, a cutoff of 600 eV or four k-points moved an element's in r²SCAN by under 1% on average. No larger cell was tried, and no second code has repeated a film.", "lab_check": "Against seven measured couplings of Zn, Ga and O in crystalline oxides and hydroxides, r²SCAN's median miss was 20%, which misses our bar of 15%, LAK's 20% and HSE06's 18%. r²SCAN's were 20 to 26% too small at three Ga, 43% at the one Zn, and up to 17% too large at three O. With semicore potentials, which we tried afterwards, its median miss was 18%. We found none at In or H, or in a film.", "series": "Quadrupole couplings: single H atoms in oxygen vacancies in amorphous In–Zn oxide (In:Zn = 1:3)", "cell": {"name": "cell 3, site 128", "atoms_with_no_defect": "In18 Zn54 O81", "side_Å": 12.39, "film's_density_g/cm³": 6.03}, "charge": "−1", "hydrogen_is": "H on metal", "metals_about_the_vacant_site_in_the_perfect_film": "InZn3", "atoms_within_4_Å_of_the_defect_or_described_below,_by_their_numbers_in_this_cell,_xyz_in_Å": "the vacant site: 1.06 2.30 -3.24; H 152: 0.00 0.00 0.00; In 5: 0.38 1.23 -2.59; Zn 64: 0.13 -1.37 0.74; Zn 56: 2.60 3.10 -3.55; In 11: -1.55 1.15 0.80; Zn 26: 0.77 4.00 -1.99; O 125: 1.76 1.01 -1.01; O 140: -1.43 1.46 -1.36; O 135: -1.81 -0.97 1.44; Zn 65: 1.55 2.01 0.53; O 117: 0.12 1.99 1.88; Zn 59: -0.25 1.78 -5.60; O 108: 1.80 5.01 -3.41; O 100: -1.14 0.60 -4.31; O 122: -0.44 3.74 -5.43; O 99: 1.62 0.44 -5.60; O 90: -0.09 -3.09 -0.20; Zn 44: 2.92 -0.42 -0.93; O 73: 1.69 -1.91 1.76; O 128: 3.79 3.16 -1.98; O 144: -1.05 4.48 -2.34; O 81: 0.96 -0.95 -3.01; Zn 71: 2.57 -0.47 -4.08; O 86: 3.53 2.98 -5.28; Zn 62: 0.79 5.14 -5.04; Zn 28: -3.04 0.39 -1.65; O 109: 1.26 3.97 -0.14; In 15: 0.98 -2.94 -2.10; Zn 37: -1.94 4.32 -4.25; O 149: 3.91 -0.11 -2.68; O 151: -3.67 0.96 0.20; In 7: -2.04 -3.17 -0.93; O 111: -3.33 -1.61 -1.22; O 113: 2.82 -2.42 -1.18; Zn 41: -2.26 3.29 -1.41; Zn 70: -2.01 -0.56 3.33; Zn 29: -3.56 -1.48 0.76; Zn 27: 0.09 1.30 3.72", "about_this_form": ["A wider search in r²SCAN has since found a lower form at this site and charge.", "In r²SCAN this form's highest filled level lies over the conduction edge or within 0.3 eV of it, so in a larger cell the band may take its electrons.", "Its H is bonded as at charge +1, and metals nearby trap the two further electrons. Except in Ga-rich films with no In, such forms nearly always lie over their site's form at +1 in HSE06, even with the Fermi level at the conduction edge."], "nuclei": [{"nucleus": "²H of atom 152", "is": "an H on metal", "neighbours_(and_how_many_O_each_metal_has)": "Zn at 1.57 Å (3 O), In at 2.09 Å (6 O); nearest O at 2.26 and 2.45 Å", "C_Q_MHz": {"r²SCAN": 0.065, "LAK": 0.067, "HSE06": 0.066}, "η": {"r²SCAN": 0.32, "LAK": 0.32, "HSE06": 0.3}}, {"nucleus": "¹⁷O of atom 125", "is": "the most changed O within 4 Å", "neighbours_(and_how_many_O_each_metal_has)": "Zn at 1.84 Å (4 O), Zn at 1.84 Å (4 O), In at 2.11 Å (4 O); H at 2.26 Å", "from_the_defect_Å": 2.26, "in_the_perfect_film": "Zn at 1.94 Å (4 O), Zn at 1.96 Å (4 O), Zn at 2.03 Å (4 O), In at 2.19 Å (5 O)", "moved_from_there_Å": 1.18, "in_the_perfect_film_in_r²SCAN": {"C_Q_MHz": -1.07, "η": 0.98}, "C_Q_MHz": {"r²SCAN": 5.91, "LAK": 5.6, "HSE06": 5.96}, "η": {"r²SCAN": 0.24, "LAK": 0.23, "HSE06": 0.22}}, {"nucleus": "⁶⁷Zn of atom 64", "is": "the nearest metal to an H on metal", "neighbours": "O at 1.94, 1.96 and 2.10 Å; H at 1.57 Å; nearest metal Zn at 2.82 Å", "from_the_defect_Å": 1.57, "in_the_perfect_film": "O at 1.93, 1.99, 1.99 and 2.03 Å; nearest metal Zn at 2.89 Å", "moved_from_there_Å": 0.18, "in_the_perfect_film_in_r²SCAN": {"C_Q_MHz": 16.0, "η": 0.81}, "C_Q_MHz": {"r²SCAN": 26.1, "LAK": 26.6, "HSE06": -27.4}, "η": {"r²SCAN": 1.0, "LAK": 1.0, "HSE06": 0.95}}, {"nucleus": "¹¹⁵In of atom 5", "is": "a metal with a share of the trapped electrons", "neighbours": "O at 2.11, 2.21, 2.30 and 2.38 Å; nearest metal Zn at 2.86 Å", "from_the_defect_Å": 1.42, "in_the_perfect_film": "O at 2.03, 2.10, 2.14, 2.19 and 2.24 Å; nearest metal Zn at 2.90 Å", "moved_from_there_Å": 0.61, "s_electrons_gained_in_r²SCAN": 0.11, "in_the_perfect_film_in_r²SCAN": {"C_Q_MHz": 112, "η": 0.47}, "C_Q_MHz": {"r²SCAN": 161, "LAK": 169, "HSE06": 180}, "η": {"r²SCAN": 0.38, "LAK": 0.38, "HSE06": 0.4}}], "other_atoms_within_4_Å": {"columns": "the atom (and its neighbours), its distance from the defect in Å, C_Q in MHz in the perfect film in r²SCAN, the same here in r²SCAN, LAK and HSE06, and η here in r²SCAN", "rows": ["Zn 56 (3 O, was 4 O) 1.77 17.5 -15.2 -15.0 -15.2 0.97", "In 11 (6 O and 1 H, was 6 O) 2.09 158 112 110 117 0.85", "Zn 26 (3 O, was 4 O) 2.13 18.7 28.3 28.0 28.0 0.57", "O 140 (In2Zn2) 2.45 -1.60 1.58 1.56 -1.67 1.00", "O 135 (InZn3) 2.51 -2.52 -1.24 -1.21 -1.25 0.33", "Zn 65 (4 O) 2.59 16.1 22.9 23.4 -23.8 0.98", "O 117 (In2Zn2) 2.74 1.78 1.98 -1.90 2.07 0.99", "Zn 59 (4 O, was 5 O) 2.75 -20.1 -20.8 -21.1 -21.6 0.97", "O 108 (InZn3) 2.81 2.32 3.17 2.99 3.27 0.35", "O 100 (InZn3) 2.97 2.60 2.74 2.62 2.81 0.81", "O 122 (Zn4) 3.02 -1.84 -2.37 -2.28 -2.39 0.25", "O 99 (InZn3) 3.06 -1.12 -1.41 -1.41 -1.37 0.47", "O 90 (In2Zn2) 3.09 1.55 -1.52 1.44 -1.64 0.91", "Zn 44 (4 O) 3.09 16.6 -25.6 -26.1 -27.1 0.68", "O 73 (InZn3) 3.09 -2.21 -2.64 -2.48 -2.81 0.28", "O 128 (Zn4) 3.13 -2.21 -2.21 -2.14 -2.25 0.18", "O 144 (Zn4) 3.16 -2.16 1.81 1.65 1.94 0.69", "O 81 (In2Zn2) 3.27 2.49 2.69 2.59 2.79 0.79", "Zn 71 (4 O) 3.27 18.6 19.7 20.0 20.1 0.71", "O 86 (In2Zn2) 3.28 2.48 2.45 2.31 2.56 0.98", "Zn 62 (4 O) 3.37 20.3 18.9 19.4 19.5 0.68", "Zn 28 (4 O) 3.48 -27.1 -27.7 -28.0 -29.1 0.91", "O 109 (InZn3) 3.52 -1.67 -2.29 -2.12 -2.48 0.96", "In 15 (6 O) 3.74 -73 70 69 71 0.67", "Zn 37 (5 O) 3.75 -10.8 -12.2 -12.3 -12.9 0.64", "O 149 (Zn4) 3.78 2.59 3.33 3.16 3.42 0.46", "O 151 (InZn3, was InZn4) 3.80 1.84 2.39 2.27 2.44 0.83", "In 7 (5 O) 3.88 -196 -220 -218 -232 0.77", "O 111 (In2Zn2) 3.90 3.06 -2.63 -2.40 -2.86 0.98", "O 113 (In2Zn2) 3.90 2.21 2.05 1.88 2.22 0.65", "Zn 41 (5 O) 3.91 19.1 19.8 20.4 20.4 0.47", "Zn 70 (4 O) 3.93 21.3 16.0 16.3 16.3 0.46", "Zn 29 (4 O, was 5 O) 3.93 -15.4 -16.9 -17.3 -17.8 0.91", "Zn 27 (4 O) 3.94 17.0 16.2 16.5 16.6 0.40"]}, "run_times": ["r²SCAN ground state, with core levels and field gradients, in VASP, 2 runs (153 atoms): 362 to 476 s each on 16 vCPUs (AMD EPYC).", "LAK ground state, with core levels and field gradients, in VASP (153 atoms): 592 s on 16 vCPUs (Intel Xeon).", "HSE06 ground state, with core levels and field gradients, in VASP (153 atoms): 2,788 s on 16 vCPUs (AMD EPYC)."]}